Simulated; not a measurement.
{"series": "Ions by the loss of Cl from LaClₙ, in the gas", "what_changes": "the number of Cl ligands, n", "about": "These values are gathered from the members' own records, and the series may have further members that aren't given here. A pair of members is compared in the methods that have both. The methods disagree on it if two put it in opposite orders, each by more than any stated margin, and it's otherwise too close to tell if one is within that margin. Signs are counted likewise. A percentage is null where the mean size is within the margin. Agreement between methods doesn't show that they're right.", "quantities": [{"quantity": "the threshold at 0 K of dissociative attachment, with the electron on what is lost, in eV", "methods_and_checks": ["A threshold is the least energy that an electron has to bring for the parts at rest, with no barrier or resonance calculated, and a negative one means that the step gives out energy. Single points in PySCF, in a triple-zeta basis with diffuse functions (quadruple zeta for CCSD(T)), on ωB97X-D3(BJ) structures, with a shared spin–orbit shift and, unless the value is vertical, zero-point energy. A member may never have been made. Each ion has the lowest form that any start reached. Other isomers weren't searched for, and may lie lower. Thresholds of attachment aren't checked against measurements."], "members": [{"member": "e⁻ + LaCl → La + Cl⁻", "note": "The methods disagree on the spin of LaCl: the triplet is lower in r²SCAN-D4, by up to 0.02 eV. The relaxed LaCl is taken as the singlet in every method. The spin–orbit shift, which is only rough for a transition metal's ions, is 0.11 eV for this value. Its own record has more doubts.", "ωB97M-V": 1.52, "PBE0-D3(BJ)": 1.56, "r²SCAN-D4": 1.54, "B2GP-PLYP-D3(BJ)": 1.66, "CCSD(T)": 1.47}, {"member": "e⁻ + LaCl2 → LaCl + Cl⁻", "note": "The methods disagree on the spin of LaCl: the triplet is lower in r²SCAN-D4, by up to 0.02 eV. The relaxed LaCl is taken as the singlet in every method. In ωB97M-V, LaCl is a mixture of spins (⟨S²⟩ is 0.33, against 0.00 for a pure singlet), and no energy is corrected for that.", "ωB97M-V": 1.6, "PBE0-D3(BJ)": 1.68, "r²SCAN-D4": 1.64, "B2GP-PLYP-D3(BJ)": 1.73, "CCSD(T)": 1.6}, {"member": "e⁻ + LaCl3 → LaCl2 + Cl⁻", "ωB97M-V": 1.81, "PBE0-D3(BJ)": 1.71, "r²SCAN-D4": 1.69, "B2GP-PLYP-D3(BJ)": 1.72, "CCSD(T)": 1.75}], "agreement": {"margin": 0.05, "all methods": {"on_each_member's_sign": {"agree": 3, "disagree": 0}, "on_each_pair's_order": {"agree": 2, "disagree": 0, "too_close_to_tell": 1}}, "PBE0-D3(BJ) against ωB97M-V": {"on_each_member's_sign": {"agree": 3, "disagree": 0}, "on_each_pair's_order": {"agree": 2, "disagree": 0, "too_close_to_tell": 1}, "mean_difference": 0.00667, "mean_absolute_difference_as_percent_of_the_mean_size": 4.5, "mean_absolute_difference_in_changes_between_members_as_percent_of_their_mean_size": 62.1}, "r²SCAN-D4 against ωB97M-V": {"on_each_member's_sign": {"agree": 3, "disagree": 0}, "on_each_pair's_order": {"agree": 2, "disagree": 0, "too_close_to_tell": 1}, "mean_difference": -0.02, "mean_absolute_difference_as_percent_of_the_mean_size": 3.7, "mean_absolute_difference_in_changes_between_members_as_percent_of_their_mean_size": 55.2}, "B2GP-PLYP-D3(BJ) against ωB97M-V": {"on_each_member's_sign": {"agree": 3, "disagree": 0}, "on_each_pair's_order": {"agree": 2, "disagree": 0, "too_close_to_tell": 1}, "mean_difference": 0.06, "mean_absolute_difference_as_percent_of_the_mean_size": 7.3, "mean_absolute_difference_in_changes_between_members_as_percent_of_their_mean_size": 79.3}, "CCSD(T) against ωB97M-V": {"on_each_member's_sign": {"agree": 3, "disagree": 0}, "on_each_pair's_order": {"agree": 3, "disagree": 0}, "mean_difference": -0.0367, "mean_absolute_difference_as_percent_of_the_mean_size": 2.2, "mean_absolute_difference_in_changes_between_members_as_percent_of_their_mean_size": 20.7}}}, {"quantity": "the threshold at 0 K of dissociative ionisation, in eV", "methods_and_checks": ["A threshold is the least energy that an electron has to bring for the parts at rest, with no barrier or resonance calculated, and a negative one means that the step gives out energy. Single points in PySCF, in a triple-zeta basis with diffuse functions (quadruple zeta for CCSD(T)), on ωB97X-D3(BJ) structures, with a shared spin–orbit shift and, unless the value is vertical, zero-point energy. A member may never have been made. Each ion has the lowest form that any start reached. Other isomers weren't searched for, and may lie lower. The check that follows covers only the members that are marked as within it. On 16 measured thresholds of dissociative ionisation (of halomethanes, three hydrides and three carbonyls), ωB97M-V is off by a mean of 0.25 eV (2.1%), which passes the limit of 3% that was set beforehand, as do its trends."], "members": [{"member": "e⁻ + LaCl → La⁺ + Cl + 2 e⁻", "note": "The methods disagree on the spin of LaCl: the triplet is lower in r²SCAN-D4, by up to 0.02 eV. The relaxed LaCl is taken as the singlet in every method. In ωB97M-V, LaCl is a mixture of spins (⟨S²⟩ is 0.33, against 0.00 for a pure singlet), and no energy is corrected for that. Its own record has more doubts.", "ωB97M-V": 10.61, "PBE0-D3(BJ)": 10.58, "r²SCAN-D4": 10.64, "B2GP-PLYP-D3(BJ)": 10.76, "CCSD(T)": 10.67}, {"member": "e⁻ + LaCl2 → LaCl⁺ + Cl + 2 e⁻", "ωB97M-V": 10.8, "PBE0-D3(BJ)": 10.86, "r²SCAN-D4": 10.93, "B2GP-PLYP-D3(BJ)": 10.94, "CCSD(T)": 10.86}, {"member": "e⁻ + LaCl3 → LaCl2⁺ + Cl + 2 e⁻", "ωB97M-V": 11.25, "PBE0-D3(BJ)": 11.17, "r²SCAN-D4": 11.19, "B2GP-PLYP-D3(BJ)": 11.19, "CCSD(T)": 11.21}], "agreement": {"margin": 0.05, "all methods": {"on_each_member's_sign": {"agree": 3, "disagree": 0}, "on_each_pair's_order": {"agree": 3, "disagree": 0}}, "PBE0-D3(BJ) against ωB97M-V": {"on_each_member's_sign": {"agree": 3, "disagree": 0}, "on_each_pair's_order": {"agree": 3, "disagree": 0}, "mean_difference": -0.0167, "mean_absolute_difference_as_percent_of_the_mean_size": 0.5, "mean_absolute_difference_in_changes_between_members_as_percent_of_their_mean_size": 21.9}, "r²SCAN-D4 against ωB97M-V": {"on_each_member's_sign": {"agree": 3, "disagree": 0}, "on_each_pair's_order": {"agree": 3, "disagree": 0}, "mean_difference": 0.0333, "mean_absolute_difference_as_percent_of_the_mean_size": 0.7, "mean_absolute_difference_in_changes_between_members_as_percent_of_their_mean_size": 29.7}, "B2GP-PLYP-D3(BJ) against ωB97M-V": {"on_each_member's_sign": {"agree": 3, "disagree": 0}, "on_each_pair's_order": {"agree": 3, "disagree": 0}, "mean_difference": 0.0767, "mean_absolute_difference_as_percent_of_the_mean_size": 1.1, "mean_absolute_difference_in_changes_between_members_as_percent_of_their_mean_size": 32.8}, "CCSD(T) against ωB97M-V": {"on_each_member's_sign": {"agree": 3, "disagree": 0}, "on_each_pair's_order": {"agree": 3, "disagree": 0}, "mean_difference": 0.0267, "mean_absolute_difference_as_percent_of_the_mean_size": 0.5, "mean_absolute_difference_in_changes_between_members_as_percent_of_their_mean_size": 15.6}}}, {"quantity": "the threshold at 0 K of dissociative attachment, with the electron on what remains, in eV", "methods_and_checks": ["A threshold is the least energy that an electron has to bring for the parts at rest, with no barrier or resonance calculated, and a negative one means that the step gives out energy. Single points in PySCF, in a triple-zeta basis with diffuse functions (quadruple zeta for CCSD(T)), on ωB97X-D3(BJ) structures, with a shared spin–orbit shift and, unless the value is vertical, zero-point energy. A member may never have been made. Each ion has the lowest form that any start reached. Other isomers weren't searched for, and may lie lower. Thresholds of attachment aren't checked against measurements."], "members": [{"member": "e⁻ + LaCl → La⁻ + Cl", "note": "The methods disagree on the spin of LaCl: the triplet is lower in r²SCAN-D4, by up to 0.02 eV. The relaxed LaCl is taken as the singlet in every method. In ωB97M-V, LaCl is a mixture of spins (⟨S²⟩ is 0.33, against 0.00 for a pure singlet), and no energy is corrected for that. Its own record has more doubts.", "ωB97M-V": 4.89, "PBE0-D3(BJ)": 4.67, "r²SCAN-D4": 4.7, "B2GP-PLYP-D3(BJ)": 4.87, "CCSD(T)": 4.6}, {"member": "e⁻ + LaCl2 → LaCl⁻ + Cl", "note": "In the reference determinant of B2GP-PLYP-D3(BJ), LaCl⁻ is a mixture of spins (⟨S²⟩ is 1.04, against 0.75 for a pure doublet), which makes B2GP-PLYP-D3(BJ) less sure.", "ωB97M-V": 4.29, "PBE0-D3(BJ)": 4.25, "r²SCAN-D4": 4.31, "B2GP-PLYP-D3(BJ)": 4.35, "CCSD(T)": 4.04}, {"member": "e⁻ + LaCl3 → LaCl2⁻ + Cl", "ωB97M-V": 4.11, "PBE0-D3(BJ)": 4.11, "r²SCAN-D4": 4.07, "B2GP-PLYP-D3(BJ)": 3.97, "CCSD(T)": 3.81}], "agreement": {"margin": 0.05, "all methods": {"on_each_member's_sign": {"agree": 3, "disagree": 0}, "on_each_pair's_order": {"agree": 3, "disagree": 0}}, "PBE0-D3(BJ) against ωB97M-V": {"on_each_member's_sign": {"agree": 3, "disagree": 0}, "on_each_pair's_order": {"agree": 3, "disagree": 0}, "mean_difference": -0.0867, "mean_absolute_difference_as_percent_of_the_mean_size": 2.0, "mean_absolute_difference_in_changes_between_members_as_percent_of_their_mean_size": 28.2}, "r²SCAN-D4 against ωB97M-V": {"on_each_member's_sign": {"agree": 3, "disagree": 0}, "on_each_pair's_order": {"agree": 3, "disagree": 0}, "mean_difference": -0.07, "mean_absolute_difference_as_percent_of_the_mean_size": 1.9, "mean_absolute_difference_in_changes_between_members_as_percent_of_their_mean_size": 26.9}, "B2GP-PLYP-D3(BJ) against ωB97M-V": {"on_each_member's_sign": {"agree": 3, "disagree": 0}, "on_each_pair's_order": {"agree": 3, "disagree": 0}, "mean_difference": -0.0333, "mean_absolute_difference_as_percent_of_the_mean_size": 1.7, "mean_absolute_difference_in_changes_between_members_as_percent_of_their_mean_size": 25.6}, "CCSD(T) against ωB97M-V": {"on_each_member's_sign": {"agree": 3, "disagree": 0}, "on_each_pair's_order": {"agree": 3, "disagree": 0}, "mean_difference": -0.28, "mean_absolute_difference_as_percent_of_the_mean_size": 6.3, "mean_absolute_difference_in_changes_between_members_as_percent_of_their_mean_size": 6.4}}}]}